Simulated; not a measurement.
{"formula": "Gd3Co", "space_group": "Pnma", "property": "altermagnetism and spin splitting", "method": {"name": "r²SCAN", "program": "dft", "known_error": "Its classing of a given order agreed with a second analysis for all 137 antiferromagnets in our tests, so it is as sure as the calculated order and structure."}, "notes": ["The remaining notes are on the crystal's structure and ground state.", "r²SCAN puts the magnetic metals Cr, Fe and Co too low in energy beside many of their compounds, so one that has been made can seem unstable, most of all where that element is among its competing phases.", "r²SCAN can give a metal moments that are too large, or that the real one lacks, and can choose the wrong order."], "caution": "The crystal's structure or ground state is in some doubt; see the notes after the results.", "structure": {"cell": {"a": 6.927, "b": 9.771, "c": 6.319}, "sites": [["Gd", "4c", 0.0367, 0.25, 0.1377], ["Gd", "8d", 0.1735, 0.0687, 0.6789], ["Co", "4c", 0.3858, 0.25, 0.9491]], "relaxed_in": "r²SCAN", "starting_structure": "a measured one from the Crystallography Open Database"}, "values": {"is_altermagnet": false, "largest_spin_moment_within_a_sphere_μB": 7.27, "best_other_order_less_best_altermagnet_meV_per_magnetic_atom": -23}, "ground_state": {"method": "r²SCAN", "program": "dft", "energy_above_hull_meV_per_atom": 26, "magnetic_order": "antiferromagnetic", "kind_of_order_is_decided_in_this_method": false}, "notes_on_the_results": {"notes": ["In the calculated order, Co spins are parallel out to 5.14 Å, and opposed in all of the Co–Co pairs at 5.18 Å and in all at 6.11 Å. In the calculated order, Gd spins are parallel out to 3.54 Å, and opposed in all of the Gd2–Gd2 pairs at 3.56 Å and in half at 3.59 Å. An element's sites are numbered as they come in the structure. The real crystal's pattern can be another.", "It isn't an altermagnet, since an inversion takes one spin's atoms to the other's, which makes the two spins' bands the same at every k-point. Of the orders that were searched, the best altermagnet lies 23 meV per Gd or Co atom higher. That compares the best order of each sort on the structure and k-points of the search's rougher runs, and so leaves out what each gains by relaxing.", "The remaining notes are on the crystal's structure and ground state.", "The magnetic order is undecided, since the lowest states are too close to rank with confidence."]}}